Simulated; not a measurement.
{"formula": "InSiTe", "space_group": "R-3m", "property": "vacancy", "of": {"defect": "Te vacancy", "charge": 0}, "method": {"name": "r²SCAN+rVV10 supercell, relaxed in a fixed cell", "program": "dft", "known_error": "In 25 pure metals the vacancy's energy was 0.3 eV from the measured one on average and up to 1.1 eV off, and five vacancies other than O's in compounds with a gap were 0.2 to 1.1 eV too low; no alloy or metallic compound was checked, and of magnetic compounds only two oxides, whose O vacancies were 0.3 and 0.9 eV too high."}, "notes": ["It is in a supercell of 60 atoms that repeats every 10.9 Å.", "In the compound the chemical potential of Te is at most its element's, and wherever it is lower, the vacancy costs less by as much.", "Only the neutral defect was calculated, though in a crystal with a gap a charged one may cost less.", "The values leave out spin–orbit coupling.", "The remaining notes are on the crystal's structure and ground state.", "Without spin–orbit coupling, a narrow gap in r²SCAN+rVV10 of a compound of Sb, Te, Hg or Tl can be too wide as well as too narrow.", "With spin–orbit coupling a gap in r²SCAN+rVV10 is usually too narrow, so it needn't be nearer the real one than the gap without."], "caution": "The crystal's structure or ground state is in some doubt; see the notes after the results.", "structure": {"cell": {"a": 4.104, "c": 36.788}, "sites": [["In", "6c", 0, 0, 0.2463], ["Si", "6c", 0, 0, 0.1761], ["Te", "6c", 0, 0, 0.3799]], "relaxed_in": "r²SCAN+rVV10", "starting_structure": "a guess, made by putting other elements into a structure that a learned potential had relaxed, and scaling its cell"}, "values": {"formation_energy_with_its_atom_put_in_its_element_eV": 1.55, "the_same_with_no_atom_moved_eV": 2.46, "element_as": "trigonal Te (space group P3_121)", "change_of_net_moment_muB": 0.0}, "ground_state": {"method": "r²SCAN+rVV10", "program": "dft", "energy_above_hull_meV_per_atom": 100, "magnetic_order": "none"}, "notes_on_the_results": {"notes": ["Relaxing moves the nearest atoms: 3 In by 0.39 Å inwards on average. The distances that shorten by 0.4 Å or more, to under 3.6 Å, are 3 In–In from 4.10 to 3.28 Å.", "The crystal's gap in r²SCAN+rVV10 is 0.61 eV, and the vacancy leaves no level deep in it, and no free electrons or holes. Its filled levels lie in the valence band or near it, so any electrons that it frees lie that low, which doesn't rule out a deep donor.", "A learned potential (PET-OMat) gave DFT its first guess, and found no other low minimum by pushing the atoms around this vacancy. From the undistorted crystal, DFT reached the same energy.", "The remaining notes are on the crystal's structure and ground state.", "The crystal's relaxation moved far from the starting structure."]}, "run_times": {"this_property": ["The learned potential PET-OMat, relaxations of a supercell with a vacancy (59 atoms, 1 defect position): 27 s on 16 vCPUs (AMD EPYC).", "r²SCAN+rVV10 relaxation in a fixed cell, 3 runs (8 k-points): from 83 s (60 atoms, 5 steps) to 2.1 min (59 atoms, 5 steps) on 16 vCPUs (Intel Xeon), summing to 5.5 min.", "r²SCAN+rVV10 single point, 6 runs (59 atoms): from 15 s (8 k-points) to 2.6 min (36 k-points) on 16 vCPUs, summing to 8.8 min.", "r²SCAN+rVV10 single point, 2 runs (6 atoms): 14 s (80 k-points) and 40 s (360 k-points) on 4 vCPUs (Intel Xeon).", "Together these used 4.0 vCPU-hours.", "Its runs, timed or not, include those on the perfect crystal, but not any shared ones behind its element's energy."]}}